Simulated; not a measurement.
{"formula": "Sc4PtSnO", "space_group": "Cmcm", "property": "relaxed structure and formation energy", "method": {"name": "r²SCAN", "program": "dft", "known_error": "On alloys and other crystals with few anions or none in our tests, it missed measured formation enthalpies by 0.05 eV per atom and volumes by 1.5% on average. Its competing phases and elements may have used any of our builds. Put on one zero, their energies agreed within 0.13 meV per atom in nine of ten, but about one magnetic run in fifty ended in another state."}, "notes": ["A learned potential took the relaxation's first steps, and DFT finished it. No distortion of lower symmetry was looked for, except any that an order of spins or orbitals brings, so the crystal may be unstable against one.", "The values with spin–orbit coupling rest on a further run, with no atom moved. All the others leave it out.", "The hull is built from a list of measured and predicted phases of these elements, in the same method. Most of those were relaxed by a learned potential and then loosely by DFT, which in a few left the potential's cell as it was.", "In our tests the cohesive energies of 22 transition metals missed by 0.4 eV per atom on average, and a compound carries its elements' errors in proportion.", "The states at the Fermi level are averaged over about 0.1 eV.", "A label such as Sc1 counts that element's sites, in the structure's order.", "Our list of phases has no other structure of this formula, so none was compared."], "structure": {"cell": {"a": 6.08, "b": 14.42, "c": 6.082}, "sites": [["Sc", "4c", 0, 0.0613, 0.25], ["Sc", "4c", 0, 0.4105, 0.25], ["Sc", "8d", 0.25, 0.25, 0], ["Pt", "4c", 0, 0.8792, 0.25], ["Sn", "4c", 0, 0.6086, 0.25], ["O", "4c", 0, 0.2565, 0.25]], "relaxed_in": "r²SCAN", "before_relaxation": {"source": "a calculated one from the Alexandria database", "space_group": "Cmcm", "cell": {"a": 6.103, "b": 14.528, "c": 6.101}, "sites": [["Sc", "4c", 0, 0.0623, 0.25], ["Sc", "4c", 0, 0.4107, 0.25], ["Sc", "8d", 0.25, 0.25, 0], ["Pt", "4c", 0, 0.8798, 0.25], ["Sn", "4c", 0, 0.6082, 0.25], ["O", "4c", 0, 0.2555, 0.25]]}}, "values": {"formation_energy_eV_per_atom": -1.539, "energy_above_hull_meV_per_atom": 107, "cohesive_energy_eV_per_atom": 5.52, "band_gap_eV": 0.0, "states_at_fermi_level_per_eV_per_atom": 0.48, "unenhanced_sommerfeld_coefficient_mJ_per_K2_per_mol_of_atoms": 1.14, "density_g_per_cm3": 6.35, "volume_Å3_per_atom": 19.05, "magnetic_order": "none", "formation_energy_with_spin_orbit_eV_per_atom": -1.539, "band_gap_with_spin_orbit_eV": 0.0, "states_at_fermi_level_with_spin_orbit_per_eV_per_atom": 0.46, "dimensions_of_bonding": 3, "is_polar": false, "nearest_neighbours_Å": {"Sc–O": 2.15, "Sc–Pt": 2.63, "Sc–Sn": 2.86}, "neighbours": {"Sc1": "3 Pt (1 at 2.63 and 2 at 3.16 Å), 1 O at 2.81 Å, 2 Sn at 3.12 Å and 6 Sc (4 at 3.47 and 2 at 3.52 Å)", "Sc2": "1 O at 2.22 Å, 3 Sn (1 at 2.86 and 2 at 3.05 Å), 2 Pt at 3.07 Å and 4 Sc at 3.16 Å", "Sc3": "2 O at 2.15 Å (180° apart), 2 Pt at 2.85 Å, 2 Sn at 2.96 Å and 8 Sc (4 at 3.04, 2 at 3.16 and 2 at 3.47 Å)", "Pt": "9 Sc at 2.63 to 3.16 Å", "Sn": "9 Sc at 2.86 to 3.12 Å", "O": "6 Sc (4 at 2.15, 1 at 2.22 and 1 at 2.81 Å) [OSc₆ octahedron, uneven bonds]"}, "shortest_distances_of_other_pairs_Å": {"Pt–Sn": 3.9}, "lowest_mixture_of_other_formulas": [{"formula": "Sc4Pt2O", "space_group": "Fd-3m", "share_of_atoms": 0.5, "formation_energy_eV_per_atom": -1.799, "structure_is_by_analogy": true}, {"formula": "Sc5Sn3", "space_group": "P6_3/mcm", "share_of_atoms": 0.381, "formation_energy_eV_per_atom": -0.753, "structure_is_from": "the Materials Project"}, {"formula": "Sc2O3", "space_group": "Ia-3", "share_of_atoms": 0.119, "formation_energy_eV_per_atom": -3.857, "structure_is_from": "the Materials Project"}], "energy_above_that_mixture_meV_per_atom": 107}, "notes_on_the_results": {"notes": ["The formation energy is relative to hcp Sc (ferromagnetic in r²SCAN, unlike the real metal; the moments lower that metal by about 40 meV per Sc atom), fcc Pt, grey Sn and O₂ molecules.", "No lower state came from starting with parallel or opposed spins."]}, "run_times": {"relaxation_and_ground_state": ["The learned potential PET-MAD, first guess at the structure, which DFT may not use (14 atoms): 10 s on 4 vCPUs (Intel Xeon).", "r²SCAN single point, 6 runs (14 atoms): from 19 s (120 k-points, light settings) to 39 s (120 k-points, spin-polarised, light settings) on 4 vCPUs (Intel Xeon), summing to 3.0 min.", "r²SCAN single point, 5 runs (14 atoms): from 11 s (320 k-points) to 27 s (120 k-points, spin-polarised, light settings) on 16 vCPUs, summing to 81 s.", "r²SCAN relaxation (14 atoms, 144 k-points, 5 steps): 13 s on 16 vCPUs (AMD EPYC).", "r²SCAN single point with band energies (14 atoms, 200 k-points, bands at 166 k-points): 21 s on 16 vCPUs (Intel Xeon).", "r²SCAN single point with density of states (14 atoms, 72 k-points, 576-point k-mesh for the density of states): 12 s on 16 vCPUs (Intel Xeon).", "r²SCAN+SOC single point with density of states (14 atoms, 72 k-points, 576-point k-mesh for the density of states): 33 s on 16 vCPUs (AMD EPYC).", "Together these used 55 vCPU-minutes."]}}